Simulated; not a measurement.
{"formula": "CrPd2Si3", "space_group": "Pmc2_1", "property": "plasma frequency and Fermi velocity", "method": {"name": "r²SCAN", "program": "The DFT code and BoltzTraP2 26.3.1", "known_error": "In our tests on 28 metals, its plasma frequencies missed the measured ones by 13% in the median and were mostly too high, most of all in the magnets Fe and FeSn, at 1.7 and 2.6 times the measured."}, "notes": ["BoltzTraP2 interpolated the bands from 747 irreducible k-points. The sums over the Fermi surface are at 300 K, without spin–orbit coupling. The plasma frequency is Drude's, unscreened. All electrons are taken to have one mean free path λ, which isn't calculated. Correlations that make electrons heavier are left out.", "These are the figures of the magnetic order that is given, and can change much with that order.", "The remaining notes are on the crystal's structure and ground state.", "r²SCAN puts the magnetic metals Cr, Fe and Co too low in energy beside many of their compounds, so one that has been made can seem unstable, most of all where that element is among its competing phases.", "r²SCAN can give a metal moments that are too large, or that the real one lacks, and can choose the wrong order."], "caution": "The crystal's structure or ground state is in some doubt; see the notes after the results.", "values": {"plasma_frequency_eV": 2.66, "rms_fermi_velocity_1e5_m_per_s": 4.45, "resistivity_times_mean_free_path_1e-16_ohm_m2": 34.6, "lowest_plasma_frequency_eV": 1.57, "highest_plasma_frequency_eV": 3.56, "resistivity_times_mean_free_path_along_best_axis_1e-16_ohm_m2": 22.7, "resistivity_times_mean_free_path_along_worst_axis_1e-16_ohm_m2": 80.5}, "structure": {"cell": {"a": 3.334, "b": 9.035, "c": 5.449}, "sites": [["Cr", "2a", 0, 0.1086, 0], ["Pd", "2a", 0, 0.1986, 0.4993], ["Pd", "2b", 0.5, 0.4608, 0.4903], ["Si", "2a", 0, 0.3657, 0.1592], ["Si", "2b", 0.5, 0.0394, 0.3], ["Si", "2b", 0.5, 0.2754, 0.8247]], "relaxed_in": "r²SCAN", "starting_structure": "a guess, made by putting other elements into a known structure and scaling its cell"}, "ground_state": {"method": "r²SCAN", "program": "dft", "energy_above_hull_meV_per_atom": 90, "magnetic_order": "antiferromagnetic"}, "notes_on_the_results": {"notes": ["The plasma frequency is 3.56 eV along a, 2.46 along c and 1.57 along b, with a root mean square of 2.66. On their own k-mesh, these sums have 0.19 states per eV and atom at the Fermi level.", "The resistivity times λ is 22.7 × 10⁻¹⁶ Ω m² along a, 33.3 along c and 80.5 along b, with a harmonic mean of 34.6.", "The remaining notes are on the crystal's structure and ground state.", "Against the structure on which the magnetic orders were first compared, the lowest one's relaxation strains the crystal by up to 1.8% and shifts atoms by up to 0.05 Å."]}, "run_times": {"this_property": ["r²SCAN single point with band energies, 8 runs (24 atoms, 280 k-points, spin-polarised): from 61 s (bands at 54 k-points) to 3.5 min (bands at 320 k-points) on 16 vCPUs (AMD EPYC), summing to 21 min.", "BoltzTraP2, band interpolation and Boltzmann transport, 4 runs (24 atoms, 16 bands): from 3 s (54 irreducible k-points) to 7 s (747 irreducible k-points) on 4 vCPUs (AMD EPYC), summing to 18 s.", "Together these used 5.7 vCPU-hours."]}}